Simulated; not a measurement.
{"material": "amorphous SiO₂/largely crystalline HfO₂ with an oxide layer of 75% Ta and 25% Zr", "family": "dipole layers between amorphous silica and largely crystalline hafnia", "design": {"dopant": "Zr", "codopant": "Ta", "share": 75}, "added_cations_1e14_per_cm2": {"Ta": 5.44, "Zr": 1.81}, "method": "Learned potentials made this structure. NEP89 quenched the two films, and PET-MAD relaxed them, and then, with every mass set to 25 u, melted the middle of the stack at 5000 K, held it at 3200 K for 4.5 ps, cooled it to 1400 K in 9 ps and then to 100 K, and relaxed it. r²SCAN at 500 eV (PAW, Γ point, dipole correction) then relaxed it for up to 12 steps, towards 0.12 eV/Å. Atoms tagged 0 stayed where the potentials put them, and those tagged 2 moved as one body. The undoped stacks' and crystalline oxides' values were calculated beforehand in the DFT code, with the same PAW files. A threshold shift is the vacuum step of a blank, which is the same stack with a layer of HfO₂, less this stack's.", "check_against_measurements": "This method missed its check: for six elements, differences between mean shifts were 0.32 V off, where 0.25 was allowed and predicting no change gives 0.44. That supports a large change's direction, and not its size. The other quantities are unchecked. No measured shift was compared for Zr.", "limits": "There is no silicon channel, gate metal or fixed charge, and the layer was put at the interface by hand. The potentials have no explicit long-range electrostatics. PET-MAD's energies favour large dipoles more than r²SCAN's do, so it probably exaggerates differences between layers. The slab's free faces can set its gap. The melt's height is fixed by an assumed volume for each oxide, which the added thickness mostly repeats.", "note": "This is one small glass. Its step scatters from glass to glass by 0.6 to 1.2 V, depending on the layer, so only the mean of many is a prediction. A state's shares are as the DFT code divides it among the atoms, and another division would give other shares.", "zero_of_the_shifts": "The blank only adds HfO₂ to HfO₂, which should shift nothing, yet its vacuum step lies 0.26 ± 0.05 V from that of the stack with no layer, for an unknown cause. So the zero of these shifts is unsure by about that much, and those from the blank were mostly more negative than the measured ones. This layer's mean shift is negative from the blank and positive from the stack with no layer, so the calculation doesn't show which way it moves a threshold.", "threshold_shift_of_all_cells_V": {"mean": -0.092, "standard_error": 0.071, "cells": 126, "mean_from_the_stack_with_no_layer": 0.18}, "r2SCAN": {"vacuum_step_hafnia_less_silica_eV": -2.161, "slab_gap_eV": 3.934, "highest_filled_state_shares": {"Si": 0.04, "O": 0.96, "Hf": 0.0, "Ta": 0.0, "Zr": 0.0}, "lowest_empty_state_shares": {"Si": 0.01, "O": 0.36, "Hf": 0.3, "Ta": 0.32, "Zr": 0.02}, "threshold_shift_V": 0.913, "largest_force_left_eV_per_angstrom": 0.109, "dopants": {"Ta": {"effective_coordination_number": 4.85, "oxygen_bond_angstrom": 1.93, "share_of_its_oxygens_on_Si": 0.32, "share_of_its_oxygens_on_Hf": 0.48}, "Zr": {"effective_coordination_number": 4.89, "oxygen_bond_angstrom": 2.047, "share_of_its_oxygens_on_Si": 0.64, "share_of_its_oxygens_on_Hf": 0.27}}, "Si_O_Si_bridges": 41, "oxygens_on_one_Si": 14, "O_O_bonds": 0}, "structure_from_the_learned_potentials": {"cell_angstrom": [10.5, 10.5, 30.0], "elements": "Si O O O O O O Si O Si O O Si O Si Si O O O O O O O Si O Si Si Si O Si O O Si O Si O O O Si Si O O O O O O Si Si O O O O O O Si Si O O O O O Si Si O O O O Si O Si O Si Hf O O Hf O O Hf Hf Hf O O Hf O O Hf O O O O O O Hf Hf O O Hf O O O O O O O O Hf O O Hf O O Hf Hf O O Hf O O O O O O Hf O Hf O O O Hf O O O Hf Hf Hf Hf O O O O O Hf Hf O O O Ta Ta O Zr O O O O O O Ta O O O Ta O Zr Ta Ta O O O O O", "tags": "111010101010111010011001010101100011111010010110000111001101001101000001211112221112221121212212111211121112221221221211222121111212212121212222111111111111111111111111111", "positions_angstrom": [[8.59, 3.824, 11.852], [2.763, 8.232, 12.127], [7.998, 6.343, 14.859], [4.388, 4.452, 6.341], [2.426, 0.104, 11.115], [7.135, 4.186, 6.274], [10.363, 1.272, 12.233], [8.097, 5.47, 6.649], [7.726, 2.514, 12.4], [2.338, 1.19, 6.085], [6.527, 1.354, 10.054], [5.652, 2.505, 7.718], [5.823, 7.704, 9.872], [7.148, 6.77, 9.994], [9.217, 6.172, 13.821], [0.326, 8.301, 8.71], [8.245, 9.575, 11.797], [5.387, 7.601, 8.318], [7.51, 8.94, 7.252], [6.63, 0.6, 13.806], [7.23, 8.785, 14.975], [2.685, 3.723, 8.053], [7.8, 0.941, 7.842], [0.673, 2.392, 11.324], [9.202, 10.196, 5.696], [7.349, 2.036, 13.904], [0.176, 9.542, 6.028], [1.214, 5.966, 16.033], [9.549, 5.746, 5.948], [3.299, 1.46, 11.307], [9.339, 7.232, 12.582], [5.148, 8.707, 6.057], [6.307, 1.23, 8.49], [0.181, 9.492, 7.642], [1.808, 9.136, 11.188], [7.738, 4.343, 10.6], [9.648, 8.183, 9.892], [4.768, 7.123, 10.955], [7.333, 5.289, 9.365], [5.132, 10.328, 6.313], [8.783, 4.766, 13.132], [1.743, 5.409, 6.113], [5.978, 4.854, 8.555], [1.03, 4.561, 16.941], [0.517, 6.892, 7.92], [3.517, 2.032, 9.791], [4.294, 7.786, 12.346], [0.481, 6.482, 6.346], [0.49, 7.967, 5.56], [2.345, 2.781, 5.628], [3.814, 0.568, 5.768], [5.981, 9.228, 10.302], [1.637, 8.582, 9.665], [2.17, 2.495, 12.0], [2.765, 4.144, 6.483], [6.256, 7.944, 6.988], [10.123, 3.605, 11.394], [5.181, 9.039, 12.998], [8.501, 5.274, 8.224], [4.651, 1.201, 12.076], [6.557, 0.323, 5.65], [7.849, 10.387, 6.581], [4.076, 6.651, 15.006], [4.361, 6.58, 13.427], [1.267, 0.123, 5.456], [0.929, 2.269, 9.725], [5.297, 0.058, 7.939], [2.272, 2.344, 8.798], [1.971, 1.234, 7.669], [5.749, 4.013, 7.164], [7.004, 6.656, 6.369], [9.424, 8.518, 11.52], [9.963, 2.268, 24.109], [7.904, 5.612, 18.963], [7.781, 4.042, 20.966], [9.227, 5.782, 20.518], [7.76, 0.487, 20.844], [3.565, 4.016, 24.536], [2.122, 7.515, 23.014], [4.713, 5.765, 24.102], [8.295, 9.255, 16.593], [5.196, 1.612, 19.511], [2.41, 7.459, 20.808], [9.961, 5.767, 24.118], [5.963, 5.766, 22.517], [6.005, 0.515, 24.483], [9.025, 2.264, 20.557], [6.307, 10.291, 16.799], [8.813, 7.518, 24.544], [0.12, 9.392, 18.823], [8.816, 0.524, 24.544], [1.99, 0.502, 17.118], [8.814, 4.016, 24.539], [4.711, 9.262, 24.108], [9.217, 9.382, 20.406], [0.712, 9.26, 22.532], [5.693, 3.38, 17.496], [6.466, 4.056, 19.333], [10.172, 7.606, 20.55], [0.756, 4.019, 24.482], [4.886, 7.447, 20.751], [1.376, 7.206, 17.052], [9.376, 7.634, 17.009], [3.24, 9.264, 22.72], [10.321, 0.71, 20.418], [2.615, 9.239, 18.999], [1.164, 7.637, 18.979], [8.492, 2.268, 22.72], [0.756, 0.517, 24.482], [7.378, 7.517, 23.011], [6.818, 7.491, 17.31], [3.564, 7.515, 24.535], [9.963, 9.266, 24.119], [3.834, 5.728, 20.456], [8.491, 9.269, 22.733], [3.237, 5.766, 22.719], [6.678, 0.509, 18.73], [0.719, 2.266, 22.527], [2.402, 4.08, 20.907], [2.719, 0.514, 20.852], [0.711, 5.77, 22.531], [3.243, 2.264, 22.726], [6.005, 4.022, 24.483], [3.713, 2.379, 20.558], [3.565, 0.513, 24.539], [3.82, 9.119, 20.558], [5.458, 9.442, 19.399], [8.64, 0.797, 17.163], [2.417, 2.449, 19.023], [7.379, 0.518, 23.016], [7.725, 7.497, 20.866], [8.49, 5.768, 22.729], [6.004, 7.512, 24.478], [6.426, 7.576, 19.298], [7.376, 4.018, 23.011], [1.43, 0.48, 19.07], [4.711, 2.265, 24.115], [7.954, 9.3, 18.826], [5.965, 2.272, 22.532], [7.758, 2.376, 19.01], [0.755, 7.518, 24.492], [5.966, 9.261, 22.526], [2.127, 4.015, 23.01], [2.128, 0.514, 23.012], [4.228, 0.511, 15.312], [8.572, 3.96, 16.716], [0.13, 5.799, 19.022], [1.234, 4.16, 18.911], [5.605, 9.605, 14.953], [2.637, 5.981, 15.244], [6.42, 0.108, 11.598], [0.534, 2.008, 15.426], [0.042, 6.004, 14.847], [9.625, 9.836, 14.99], [6.326, 3.062, 14.657], [5.095, 5.547, 15.718], [3.32, 3.023, 15.673], [2.554, 1.219, 15.565], [2.636, 5.497, 18.858], [10.277, 3.865, 20.325], [4.945, 3.988, 20.662], [10.389, 0.688, 14.046], [5.379, 5.791, 19.018], [8.201, 6.136, 16.805], [9.504, 2.386, 16.691], [5.051, 3.705, 15.849], [8.778, 1.929, 14.679], [4.44, 8.15, 15.504], [0.371, 9.182, 11.956], [0.105, 2.4, 18.234], [1.738, 0.254, 14.142]]}, "structure_after_r2SCAN": {"cell_angstrom": [10.5, 10.5, 30.0], "elements": "Si O O O O O O Si O Si O O Si O Si Si O O O O O O O Si O Si Si Si O Si O O Si O Si O O O Si Si O O O O O O Si Si O O O O O O Si Si O O O O O Si Si O O O O Si O Si O Si Hf O O Hf O O Hf Hf Hf O O Hf O O Hf O O O O O O Hf Hf O O Hf O O O O O O O O Hf O O Hf O O Hf Hf O O Hf O O O O O O Hf O Hf O O O Hf O O O Hf Hf Hf Hf O O O O O Hf Hf O O O Ta Ta O Zr O O O O O O Ta O O O Ta O Zr Ta Ta O O O O O", "tags": "111010101010111010011001010101100011111010010110000111001101001101000001211112221112221121212212111211121112221221221211222121111212212121212222111111111111111111111111111", "positions_angstrom": [[8.597, 3.795, 11.803], [2.715, 8.167, 12.171], [8.084, 6.465, 14.795], [4.388, 4.452, 6.341], [2.456, 0.046, 11.063], [7.135, 4.186, 6.274], [10.353, 1.263, 12.041], [8.097, 5.47, 6.649], [7.743, 2.465, 12.291], [2.338, 1.19, 6.085], [6.503, 1.366, 10.053], [5.652, 2.505, 7.718], [5.866, 7.679, 9.84], [7.128, 6.684, 10.058], [9.189, 6.181, 13.666], [0.326, 8.301, 8.71], [8.36, 9.702, 11.929], [5.387, 7.601, 8.318], [7.51, 8.94, 7.252], [6.587, 0.546, 13.673], [7.255, 8.796, 14.788], [2.685, 3.723, 8.053], [7.8, 0.941, 7.842], [0.686, 2.439, 11.302], [9.202, 10.196, 5.696], [7.361, 1.941, 13.767], [0.176, 9.542, 6.028], [1.285, 5.905, 15.713], [9.549, 5.746, 5.948], [3.294, 1.423, 11.273], [9.315, 7.217, 12.425], [5.148, 8.707, 6.057], [6.307, 1.23, 8.49], [0.181, 9.492, 7.642], [1.816, 9.102, 11.212], [7.783, 4.234, 10.508], [9.616, 8.278, 9.872], [4.656, 7.213, 10.79], [7.338, 5.245, 9.353], [5.132, 10.328, 6.313], [8.616, 4.794, 13.056], [1.743, 5.409, 6.113], [5.978, 4.854, 8.555], [0.966, 4.548, 16.629], [0.517, 6.892, 7.92], [3.514, 1.999, 9.77], [4.279, 7.765, 12.243], [0.481, 6.482, 6.346], [0.49, 7.967, 5.56], [2.345, 2.781, 5.628], [3.814, 0.568, 5.768], [6.23, 9.167, 10.254], [1.606, 8.512, 9.716], [2.185, 2.451, 11.99], [2.765, 4.144, 6.483], [6.256, 7.944, 6.988], [10.183, 3.685, 11.492], [5.176, 9.015, 12.837], [8.501, 5.274, 8.224], [4.646, 1.165, 12.034], [6.557, 0.323, 5.65], [7.849, 10.387, 6.581], [4.133, 6.555, 14.804], [4.495, 6.514, 13.24], [1.267, 0.123, 5.456], [0.926, 2.364, 9.705], [5.297, 0.058, 7.939], [2.272, 2.344, 8.798], [1.971, 1.234, 7.669], [5.749, 4.013, 7.164], [7.004, 6.656, 6.369], [9.407, 8.567, 11.485], [9.816, 2.267, 23.779], [7.971, 5.451, 18.658], [7.698, 4.044, 20.679], [9.222, 5.769, 20.234], [7.65, 0.497, 20.546], [3.418, 4.015, 24.206], [1.976, 7.514, 22.684], [4.567, 5.764, 23.772], [8.319, 9.144, 16.441], [5.113, 1.559, 19.286], [2.27, 7.421, 20.425], [9.815, 5.766, 23.788], [5.816, 5.765, 22.187], [5.858, 0.514, 24.153], [8.922, 2.292, 20.277], [6.231, 10.211, 16.594], [8.667, 7.517, 24.214], [-0.072, 9.584, 18.433], [8.67, 0.523, 24.214], [2.091, 0.532, 16.845], [8.668, 4.014, 24.209], [4.565, 9.261, 23.778], [9.155, 9.471, 20.13], [0.566, 9.259, 22.202], [5.574, 3.293, 17.29], [6.405, 4.072, 19.038], [10.016, 7.671, 20.153], [0.61, 4.017, 24.152], [4.754, 7.458, 20.425], [1.523, 7.155, 16.694], [9.57, 7.596, 17.086], [3.094, 9.263, 22.39], [10.241, 0.756, 20.172], [2.408, 9.239, 18.655], [0.892, 7.769, 18.459], [8.346, 2.267, 22.39], [0.61, 0.516, 24.152], [7.232, 7.516, 22.68], [7.017, 7.409, 17.08], [3.418, 7.514, 24.205], [9.817, 9.265, 23.789], [3.737, 5.727, 20.1], [8.345, 9.268, 22.403], [3.09, 5.764, 22.389], [6.595, 0.516, 18.465], [0.573, 2.265, 22.197], [2.287, 4.093, 20.6], [2.606, 0.507, 20.538], [0.564, 5.769, 22.2], [3.097, 2.263, 22.396], [5.859, 4.021, 24.152], [3.659, 2.376, 20.279], [3.419, 0.512, 24.208], [3.627, 9.083, 20.195], [5.302, 9.441, 19.072], [8.529, 0.74, 16.94], [2.403, 2.439, 18.733], [7.233, 0.517, 22.686], [7.583, 7.406, 20.563], [8.344, 5.767, 22.399], [5.858, 7.511, 24.148], [6.336, 7.642, 19.01], [7.23, 4.017, 22.68], [1.345, 0.557, 18.74], [4.565, 2.264, 23.785], [7.83, 9.292, 18.611], [5.819, 2.271, 22.202], [7.675, 2.375, 18.728], [0.609, 7.516, 24.162], [5.819, 9.26, 22.195], [1.98, 4.014, 22.68], [1.982, 0.513, 22.681], [4.243, 0.483, 15.042], [8.66, 3.86, 16.378], [0.239, 5.808, 18.819], [1.231, 4.115, 18.565], [5.591, 9.541, 14.818], [2.686, 5.85, 14.902], [6.408, 0.09, 11.553], [0.529, 1.806, 15.077], [0.063, 5.992, 14.604], [9.732, 9.633, 14.949], [6.41, 2.998, 14.544], [5.132, 5.469, 15.536], [3.291, 2.989, 15.329], [2.545, 1.174, 15.234], [2.76, 5.234, 18.426], [10.19, 3.824, 19.941], [4.859, 3.999, 20.343], [10.4, 0.345, 13.731], [5.391, 5.82, 18.732], [8.454, 6.029, 16.673], [9.498, 2.232, 16.339], [5.021, 3.627, 15.613], [8.798, 1.673, 14.455], [4.432, 8.057, 15.334], [0.366, 9.212, 12.016], [0.141, 2.28, 17.868], [1.758, 0.051, 13.887]]}, "run_times": ["melt and quench of 2 cells with the learned potential PET-MAD, 64 runs (171 atoms): 2,105 to 7,622 s each on 4 vCPUs (AMD EPYC, Intel Xeon).", "r²SCAN relaxation, 127 runs (171 atoms): 131 to 678 s each on 16 vCPUs (AMD EPYC, Intel Xeon).", "HSE06 single point, 4 runs (171 atoms): 549 to 724 s each on 16 vCPUs (AMD EPYC)."]}